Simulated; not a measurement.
{"formula": "V4Rh4Pt5", "space_group": "I4/m", "property": "relaxed structure and formation energy", "method": {"name": "r²SCAN", "program": "dft", "known_error": "On magnetic metals in our tests, it missed measured formation enthalpies by 0.08 eV per atom and volumes by 2% on average. Its competing phases and elements may have used any of our builds. Put on one zero, their energies agreed within 0.13 meV per atom in nine of ten, but about one magnetic run in fifty ended in another state."}, "notes": ["A learned potential took the relaxation's first steps, and DFT finished it. No distortion of lower symmetry was looked for, except any that an order of spins or orbitals brings, so the crystal may be unstable against one.", "The values with spin–orbit coupling rest on a further run, with no atom moved and the spins started along c. All the others leave it out.", "The hull is built from a list of measured and predicted phases of these elements, in the same method. Most of those were relaxed by a learned potential and then loosely by DFT, which in a few left the potential's cell as it was.", "In our tests the cohesive energies of 22 transition metals missed by 0.4 eV per atom on average, and a compound carries its elements' errors in proportion.", "The states at the Fermi level are averaged over about 0.1 eV.", "A label such as Pt1 counts that element's sites, in the structure's order.", "The formation energy is relative to bcc V, fcc Rh and fcc Pt.", "Our list of phases has no other structure of this formula, so none was compared.", "r²SCAN can give a metal moments that are too large, or that the real one lacks, and can choose the wrong order."], "caution": "Some of these results are doubtful; see the notes after them.", "structure": {"cell": {"a": 9.783, "c": 3.85}, "sites": [["V", "8h", 0.1453, 0.2406, 0], ["Rh", "8h", 0.0877, 0.6217, 0], ["Pt", "2a", 0, 0, 0], ["Pt", "8h", 0.306, 0.4514, 0]], "relaxed_in": "r²SCAN", "before_relaxation": {"source": "a calculated one from the Alexandria database", "space_group": "I4/m", "cell": {"a": 9.859, "c": 3.88}, "sites": [["V", "8h", 0.1425, 0.2412, 0], ["Rh", "8h", 0.0905, 0.6225, 0], ["Pt", "2a", 0, 0, 0], ["Pt", "8h", 0.3059, 0.4511, 0]]}}, "values": {"formation_energy_eV_per_atom": -0.471, "energy_above_hull_meV_per_atom": 70, "cohesive_energy_eV_per_atom": 5.77, "band_gap_eV": 0.0, "states_at_fermi_level_per_eV_per_atom": 0.73, "unenhanced_sommerfeld_coefficient_mJ_per_K2_per_mol_of_atoms": 1.71, "density_g_per_cm3": 14.34, "volume_Å3_per_atom": 14.17, "magnetic_order": "antiferromagnetic", "kind_of_order_is_decided_in_this_method": false, "net_moment_μB_per_formula_unit": 0.0, "formation_energy_with_spin_orbit_eV_per_atom": -0.466, "band_gap_with_spin_orbit_eV": 0.0, "states_at_fermi_level_with_spin_orbit_per_eV_per_atom": 0.74, "dimensions_of_bonding": 3, "is_polar": false, "nearest_neighbours_Å": {"V–Rh": 2.57, "V–Pt": 2.59, "Pt–Pt": 2.75}, "neighbours": {"V": "4 Rh (2 at 2.57, 1 at 2.65 and 1 at 2.73 Å), 6 Pt at 2.59 to 2.75 Å and 2 V at 2.82 Å [cuboctahedron]", "Rh": "4 V (2 at 2.57, 1 at 2.65 and 1 at 2.73 Å), 3 Pt (2 at 2.67 and 1 at 2.71 Å) and 5 Rh (4 at 2.83 and 1 at 2.94 Å) [cuboctahedron]", "Pt1": "8 Pt at 2.75 Å and 4 V at 2.75 Å [cuboctahedron]", "Pt2": "5 V (1 at 2.59, 2 at 2.73 and 2 at 2.74 Å), 3 Rh (2 at 2.67 and 1 at 2.71 Å) and 4 Pt (2 at 2.75 and 2 at 2.77 Å) [cuboctahedron]"}, "lowest_mixture_of_other_formulas": [{"formula": "V2Rh5Pt", "space_group": "Amm2", "share_of_atoms": 0.492, "formation_energy_eV_per_atom": -0.453, "structure_is_from": "OQMD"}, {"formula": "VPt2", "space_group": "Immm", "share_of_atoms": 0.415, "formation_energy_eV_per_atom": -0.615, "structure_is_from": "the Materials Project"}, {"formula": "VPt", "space_group": "Pmma", "share_of_atoms": 0.092, "formation_energy_eV_per_atom": -0.678, "structure_is_from": "the Materials Project"}], "energy_above_that_mixture_meV_per_atom": 70}, "notes_on_the_results": {"notes": ["The magnetic order is undecided, since the lowest states are too close to rank with confidence."]}, "run_times": {"relaxation_and_ground_state": ["The learned potential PET-OMat, first guess at the structure, which DFT may not use (13 atoms): 6 s on 4 vCPUs (Intel Xeon).", "r²SCAN single point, 4 runs (13 atoms): from 14 s (180 k-points, light settings) to 29 s (192 k-points, spin-polarised, light settings) on 4 vCPUs (Intel Xeon), summing to 86 s.", "r²SCAN single point, 13 runs (spin-polarised): from 13 s (13 atoms, 180 k-points, light settings) to 3.4 min (52 atoms, 192 k-points) on 16 vCPUs, summing to 11 min.", "r²SCAN relaxation, 3 runs (spin-polarised): from 23 s (13 atoms, 192 k-points, 6 steps) to 7.4 min (52 atoms, 60 k-points, 6 steps) on 16 vCPUs (Intel Xeon), summing to 8.4 min.", "r²SCAN single point (26 atoms, 90 k-points, spin-polarised, light settings): 1.9 min on 16 vCPUs (Intel Xeon).", "r²SCAN single point with band energies (13 atoms, 768 k-points, bands at 370 k-points, spin-polarised): 1.8 min on 16 vCPUs (Intel Xeon).", "r²SCAN single point with density of states (13 atoms, 162 k-points, 1,296-point k-mesh for the density of states, spin-polarised): 96 s on 16 vCPUs (Intel Xeon).", "r²SCAN+SOC single point with density of states (13 atoms, 162 k-points, 1,296-point k-mesh for the density of states): 1.7 min on 16 vCPUs (Intel Xeon).", "Together these used 7.0 vCPU-hours."]}}